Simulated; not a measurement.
{"formula": "Ca4Ta2O9", "space_group": "P-3c1", "property": "vacancy", "of": {"defect": "O vacancy", "site": ["O", "6f", 0.2617, 0, 0.25], "charge": 0}, "method": {"name": "r²SCAN supercell, relaxed in a fixed cell", "program": "dft", "known_error": "In 25 pure metals the vacancy's energy was 0.3 eV from the measured one on average and up to 1.1 eV off, and O's in twelve oxides 0.8 eV and up to 1.9; no alloy or metallic compound was checked, and of magnetic compounds only two oxides, whose O vacancies were 0.3 and 0.9 eV too high."}, "notes": ["It is in a supercell of 120 atoms that repeats every 11.2 Å.", "In the compound the chemical potential of O is at most its element's, and wherever it is lower, the vacancy costs less by as much.", "Only the neutral defect was calculated, though in a crystal with a gap a charged one may cost less.", "An element's sites are numbered in the order in which the structure lists them.", "The values leave out spin–orbit coupling.", "The remaining notes are on the crystal's structure and ground state.", "In a wide-gap oxide of Ti, V, Nb, Ta, Mo or W, the gap in r²SCAN is typically 0 to 15% below the measured edge of absorption, by our tests."], "caution": "The crystal's structure or ground state is in some doubt; see the notes after the results.", "values": {"formation_energy_with_its_atom_put_in_its_element_eV": 6.33, "the_same_with_no_atom_moved_eV": 6.42, "element_as": "O₂ molecules", "change_of_net_moment_muB": 0.0}, "structure": {"cell": {"a": 5.624, "c": 14.736}, "sites": [["Ca", "4d", "1/3", "2/3", 0.0245], ["Ca", "4d", "1/3", "2/3", 0.3051], ["Ta", "4c", 0, 0, 0.1464], ["O", "6f", 0.2617, 0, 0.25], ["O", "12g", 0.0403, 0.3233, 0.911]], "relaxed_in": "r²SCAN", "starting_structure": "a calculated one from the Materials Project"}, "ground_state": {"method": "r²SCAN", "program": "dft", "energy_above_hull_meV_per_atom": 16, "magnetic_order": "none"}, "notes_on_the_results": {"notes": ["Of the sites that DFT relaxed, the cheapest is O1.", "Relaxing moves the nearest atoms: 2 Ta by under 0.01 Å; 2 Ca by 0.01 Å inwards.", "The crystal's gap in r²SCAN is 5.09 eV, and the vacancy leaves 2.0 electrons in it, about 3.0 eV above the valence band.", "A learned potential (PET-OMat) gave DFT its first guesses, and found no other low minimum by pushing the atoms around this vacancy. Also relaxed: O2, 0.65 eV higher (its largest move is Ta's 0.17 Å and its highest filled level lies about 3.1 eV above the valence band).", "The remaining notes are on the crystal's structure and ground state.", "The crystal lies 16 meV per atom above another structure of this formula, one from the Materials Project in space group P2_1/c."]}, "run_times": {"this_property": ["The learned potential PET-OMat, relaxations of a supercell with a vacancy (119 atoms, 2 defect positions): 3.3 min on 16 vCPUs (AMD EPYC).", "r²SCAN relaxation in a fixed cell, 3 runs (9 k-points): from 59 s (119 atoms, 7 steps) to 2.0 min (120 atoms, 5 steps) on 16 vCPUs, summing to 4.9 min.", "r²SCAN single point, 7 runs (119 atoms): from 43 s (18 k-points) to 3.1 min (9 k-points, spin-polarised) on 16 vCPUs, summing to 15 min.", "r²SCAN single point (30 atoms, 72 k-points): 26 s on 4 vCPUs (Intel Xeon Platinum 8488C).", "Together these used 6.3 vCPU-hours.", "Its runs, timed or not, include those on the perfect crystal, but not any shared ones behind its element's energy."]}}